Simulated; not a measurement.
{"formula": "CaZn2Sn2", "space_group": "P4/nmm", "property": "plasma frequency and Fermi velocity", "method": {"name": "r²SCAN", "program": "The DFT code and BoltzTraP2 26.3.1", "known_error": "In our tests on 28 metals, its plasma frequencies missed the measured ones by 13% in the median and were mostly too high, most of all in the magnets Fe and FeSn, at 1.7 and 2.6 times the measured."}, "notes": ["BoltzTraP2 interpolated the bands from 10332 irreducible k-points. The sums over the Fermi surface are at 300 K, without spin–orbit coupling. The plasma frequency is Drude's, unscreened. All electrons are taken to have one mean free path λ, which isn't calculated. Correlations that make electrons heavier are left out.", "The remaining notes are on the crystal's structure and ground state.", "r²SCAN puts grey tin, the reference for Sn, about 0.1 eV per atom too far below white tin, the metal (against the real difference in Mehl et al., arXiv:2010.07168). So a metal's formation energy can be about 0.1 eV too high for each Sn atom, as our fit to measured intermetallics also finds, with a wide scatter. That changes its energy above the hull only where elemental Sn is a competing phase."], "caution": "Some of these results are doubtful; see the notes after them.", "values": {"plasma_frequency_eV": 4.75, "rms_fermi_velocity_1e5_m_per_s": 10.1, "resistivity_times_mean_free_path_1e-16_ohm_m2": 24.1, "lowest_plasma_frequency_eV": 1.58, "highest_plasma_frequency_eV": 5.7, "resistivity_times_mean_free_path_along_best_axis_1e-16_ohm_m2": 17.0, "resistivity_times_mean_free_path_along_worst_axis_1e-16_ohm_m2": 141}, "structure": {"origin_choice": 2, "cell": {"a": 4.543, "c": 11.314}, "sites": [["Ca", "2c", 0.25, 0.25, 0.2415], ["Zn", "2a", 0.75, 0.25, 0], ["Zn", "2c", 0.25, 0.25, 0.6389], ["Sn", "2b", 0.75, 0.25, 0.5], ["Sn", "2c", 0.25, 0.25, 0.8654]], "relaxed_in": "r²SCAN", "starting_structure": "a calculated one from the Alexandria database"}, "ground_state": {"method": "r²SCAN", "program": "dft", "energy_above_hull_meV_per_atom": 60, "magnetic_order": "none"}, "notes_on_the_results": {"notes": ["The plasma frequency is 5.70 eV in the ab plane and 1.58 along c, with a root mean square of 4.75. On their own k-mesh, these sums have 0.20 states per eV and atom at the Fermi level.", "The resistivity times λ is 17.0 × 10⁻¹⁶ Ω m² in the ab plane and 141 along c, with a harmonic mean of 24.1.", "These figures aren't quite converged: between the two densest k-meshes that were used, the lowest, the middle and the highest plasma frequency differ by 0.00, 0.19 and 0.19 eV, and their root mean square by 3%."]}, "run_times": {"this_property": ["r²SCAN single point with band energies (10 atoms, 196 k-points, bands at 42 k-points): 26 s on 4 vCPUs (Intel Xeon).", "r²SCAN single point with band energies, 16 runs (10 atoms, 196 k-points): from 12 s (bands at 234 k-points) to 2.1 min (bands at 2,583 k-points) on 16 vCPUs (Intel Xeon), summing to 12 min.", "BoltzTraP2, band interpolation and Boltzmann transport, 5 runs (10 atoms): from 5 s (4 bands, 42 irreducible k-points) to 20 s (5 bands, 1,440 irreducible k-points) on 4 vCPUs (AMD EPYC), summing to 57 s.", "BoltzTraP2, band interpolation and Boltzmann transport, 2 runs (10 atoms, 5 bands): 65 s (3,759 irreducible k-points) and 9.7 min (10,332 irreducible k-points) on 32 vCPUs.", "Together these used 9.1 vCPU-hours."]}}